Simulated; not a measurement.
{"formula": "FeRh3Ga2", "space_group": "P-3m1", "property": "magnetic ground state among collinear orders", "method": {"name": "r²SCAN", "program": "dft", "known_error": "On metals of V to Ni other than oxides and halides in our tests, it told rightly whether a magnet has a net moment or is an antiferromagnet in 82 of 96, made strong magnets' net moments 14% too large on average, and gave moments to 13 of 22 that have no magnetic order. Its competing phases and elements may have used any of our builds. Put on one zero, their energies agreed within 0.13 meV per atom in nine of ten, but about one magnetic run in fifty ended in another state."}, "notes": ["The moments are spins alone, and a site's is that within a sphere whose radius is about 0.4 of its atom's shortest bond.", "A label such as Rh1 counts that element's sites, in the structure's order.", "Moments that are too large can reverse the polarisation's sign, as they do in iron.", "r²SCAN puts the magnetic metals Cr, Fe and Co too low in energy beside many of their compounds, so one that has been made can seem unstable, most of all where that element is among its competing phases.", "In our tests r²SCAN made most magnetic metals' net moments too large, a few by over half. A weak moment can be several times too large, and even a large one may not be real."], "caution": "Some of these results are doubtful; see the notes after them.", "structure": {"cell": {"a": 4.235, "c": 5.191}, "sites": [["Fe", "1a", 0, 0, 0], ["Rh", "1b", 0, 0, 0.5], ["Rh", "2d", "1/3", "2/3", 0.1692], ["Ga", "2d", "1/3", "2/3", 0.6759]], "relaxed_in": "r²SCAN", "starting_structure": "a guess, made by putting other elements into another crystal's structure, and relaxing or resizing it with learned potentials"}, "values": {"magnetic_order": "ferromagnetic", "kind_of_order_is_decided_in_this_method": true, "net_moment_μB_per_formula_unit": 4.36, "magnetisation_T": 0.63, "site_moments_μB": {"Fe": 3.37, "Rh1": 0.33, "Rh2": 0.4}, "spin_polarisation_at_fermi_level_percent": -65, "list_of_orders": [{"order": "parallel spins", "energy_meV_per_magnetic_atom": 0}, {"order": "spins opposed in none of the Fe–Fe pairs at 4.24 Å, all at 5.19 Å and none at 7.34 Å", "energy_meV_per_magnetic_atom": 6.8}, {"order": "spins opposed in 1/3 of the Fe–Fe pairs at 4.24 Å, all at 5.19 Å and 2/3 at 7.34 Å", "energy_meV_per_magnetic_atom": 27}, {"order": "spins opposed in 2/3 of the Fe–Fe pairs at 4.24 Å, all at 5.19 Å and 1/3 at 7.34 Å", "energy_meV_per_magnetic_atom": 59}]}, "ground_state": {"method": "r²SCAN", "program": "dft", "energy_above_hull_meV_per_atom": 1}, "notes_on_the_results": {"notes": ["By their coarse meshes of k-points, the list's energies can be several meV off.", "The polarisation is averaged over about 0.1 eV, and is negative since it favours the minority spin.", "This is the lowest state found from nine collinear starts. The list's distances and energies, per Fe, are from rougher runs with fewer k-points, on the structure relaxed from parallel spins. With the two compared states relaxed and with the full k-points, the best other state lies 5.9 meV per Fe higher. The list leaves out further states, from +70 up.", "It isn't a half-metal: the minority spin has a gap of 0.08 eV, but the Fermi level lies 0.19 eV above it."]}}